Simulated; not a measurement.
{"formula": "Ca3Ag2In7", "space_group": "R-3m", "property": "Bader charges", "method": {"name": "r²SCAN, with Bader's analysis of the density", "program": "our DFT code", "known_error": "In our tests on over 100 crystals, our DFT code's and VASP's mean charges of an element differed by 0.01 e in the median, and by about 0.3 e at most, in perchlorates, where our DFT code's match a calculation with all the electrons."}, "notes": ["Sites are numbered by element in the order of the structure's list, and are given only where an element's atoms differ by 0.05 e or more.", "A Bader charge is not an oxidation state: in a salt it's usually smaller, and in an alloy it also counts how the atoms share the space.", "Our own script averages the atoms' charges, and gives any maximum of the density on a bond between two like atoms of a non-metal or metalloid to those atoms.", "Electrons between the atoms, as in an electride, count as an atom's unless the density has a maximum there."], "values": {"mean_charges_e": {"Ca": 1.36, "Ag": -0.55, "In": -0.43}, "charges_of_unlike_sites_e": {"Ca1": 1.43, "Ca2": 1.33, "In1": -0.49, "In2": -0.42}, "mean_basin_volumes_Å3": {"Ca": 16.7, "Ag": 24.2, "In": 29.2}}, "structure": {"cell": {"a": 6.085, "c": 28.318}, "sites": [["Ca", "3a", 0, 0, 0], ["Ca", "6c", 0, 0, 0.1425], ["Ag", "6c", 0, 0, 0.3361], ["In", "3b", 0, 0, 0.5], ["In", "18h", 0.1625, 0.8375, 0.2529]], "relaxed_in": "r²SCAN", "starting_structure": "a calculated one from the Alexandria database"}, "ground_state": {"method": "r²SCAN", "program": "our DFT code", "energy_above_hull_meV_per_atom": 95, "magnetic_order": "none"}, "run_times": {"this_property": ["Our DFT code, r²SCAN single point with Bader charges (12 atoms, 320 k-points): 33 s on 4 vCPUs (AMD EPYC)."]}}